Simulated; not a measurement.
{"formula": "Y2NiRhO6", "space_group": "C2/m", "property": "electric field gradients and quadrupole couplings", "method": {"name": "r²SCAN+U (U = 2.4 eV on Ni)", "program": "our DFT code", "known_error": "In our tests on 74 crystals, none a known magnet or with a U, 83 quadrupole couplings lay typically 10% from the measured ones, but small ones can be far off, and in four salts with nearly degenerate d orbitals Fe's Mössbauer splittings were mostly 1.6 to 3 times too large."}, "notes": ["The gradients are for atoms at rest. Vzz is the tensor's principal value of largest size. A coupling is the size of eQVzz/h, for the isotope's tabulated quadrupole moment Q (Stone, IAEA, INDC(NDS)-0833, 2021). A site's number counts its element's sites in the structure's order.", "The gradient at Ni is less sure than the known error says. In our repeats of gradients over 0.3 × 10²¹ V/m² that passed our other checks, our DFT code's and VASP's sizes differed by over a quarter at 17 of 48 sites of Ni and 12 of 44 of Ir, against 4% of all others.", "The remaining notes are on the crystal's structure and ground state.", "r²SCAN+U can choose the wrong magnetic order, or give one to a crystal that really has none."], "caution": "The crystal's structure or ground state is in some doubt; see the notes after the results.", "structure": {"cell": {"a": 9.541, "b": 5.381, "c": 5.444, "beta": 125.01}, "sites": [["Y", "4i", 0.2503, 0, 0.7236], ["Ni", "2a", 0, 0, 0], ["Rh", "2d", 0, 0.5, 0.5], ["O", "4i", 0.2576, 0, 0.1392], ["O", "8j", 0.0707, 0.2506, 0.321]], "relaxed_in": "r²SCAN+U (U = 2.4 eV on Ni)", "starting_structure": "a calculated one from the Alexandria database"}, "values": {"sites": {"Y": {"Vzz_1e21_V_per_m2": -9.3, "asymmetry": 0.56}, "Ni": {"Vzz_1e21_V_per_m2": 4.1, "asymmetry": 0.39, "isotope": "61Ni", "quadrupole_coupling_size_MHz": 16.1, "highest_NQR_line_MHz": 8.24}, "Rh": {"Vzz_1e21_V_per_m2": -17.3, "asymmetry": 0.4}, "O1": {"Vzz_1e21_V_per_m2": 8.42, "asymmetry": 0.44, "Vzz_axis": "towards a neighbouring Rh", "isotope": "17O", "quadrupole_coupling_size_MHz": 5.21, "highest_NQR_line_MHz": 1.51}, "O2": {"Vzz_1e21_V_per_m2": 8.69, "asymmetry": 0.03, "Vzz_axis": "towards a neighbouring Rh", "isotope": "17O", "quadrupole_coupling_size_MHz": 5.38, "highest_NQR_line_MHz": 1.61}}}, "ground_state": {"method": "r²SCAN+U", "program": "our DFT code", "energy_above_hull_meV_per_atom": 89, "magnetic_order": "antiferromagnetic"}, "notes_on_the_results": {"notes": ["By Löwdin's projections, O1's p orbital along the axis of Vzz holds 1.55 electrons, and the two across it 1.73 each on average; O2's p orbital along the axis of Vzz holds 1.55 electrons, and the two across it 1.74 each on average. These counts move charge from anions to cations, so they compare only between sites with like neighbours, and to about 0.03 electron. In our tests an imbalance of under 0.2 electron followed the gradient poorly.", "The gradients are those of the magnetic state, whose order, uneven filling of the orbitals or slight distortion can give a site a gradient or an asymmetry that the structure's symmetry forbids. Where it makes a site's atoms differ, the largest is given. Vzz runs from +7.63 to +8.69 at O2. An NQR line leaves out the hyperfine field of that order, which would split it.", "The remaining notes are on the crystal's structure and ground state.", "Another structure of this formula, one built by analogy with a form of La₂NiRhO₆, in space group P2_1/c, lies 73 meV per atom below the crystal.", "In its magnetic order, a distortion strains the crystal by up to 1.5% and shifts atoms by up to 0.05 Å, which is averaged out in the structure that is given.", "The electrons with a U may settle in several states, and this is the lowest that a search found in this cell.", "The crystal has moments on Rh, which has no U, and in our tests on such compounds so narrow a gap in r²SCAN+U was typically a seventh of HSE06's.", "The ground state leaves out spin–orbit coupling, which is strong on Rh, and can change or remove the moments, and with them the order and any gap."]}, "run_times": {"this_property": ["Our DFT code, r²SCAN+U single point with electric field gradients (20 atoms, 192 k-points, spin-polarised): 76 s on 16 vCPUs (Intel Xeon).", "Our DFT code, r²SCAN+U single point (20 atoms, 192 k-points, spin-polarised): 83 s on 16 vCPUs (Intel Xeon).", "Together these used 42 vCPU-minutes."]}}